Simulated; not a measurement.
{"formula": "SrNi2P4", "space_group": "Fddd", "property": "orbital make-up of the electronic states", "method": {"name": "r²SCAN, with Löwdin's projections of the states", "program": "our DFT code", "known_error": "In our tests on 61 crystals, our DFT code and VASP agreed within 0.05 eV on a centre and 1 point on a share nine times in ten, but another choice of orbitals often changes a share by 10 to 60% of itself, and typically moves a centre by 0.1 eV, or by 0.3 for an early metal's d and 0.7 for a metal's p."}, "notes": ["Our DFT code projects the states on free atoms' orbitals, made orthogonal by Löwdin's method, and our own script averages over energy, so counts and shares are approximate.", "A shell's centre is the mean energy of the middle 80% of its filled states, over all its element's atoms, and its marks are the means around their 10% and 90% points. Its count includes its share of the bonds, so a formally empty shell has one too.", "Energies are from the Fermi level, and states are counted down to −12 eV, or −17 for P 3p. A shell may have gaps between its marks, so its centre is a mean and needn't be a level. Weight in a distant band can pull a mark far out, and the centre too.", "Densities of states are of both spins, and are converged to about 5%, except beside narrow peaks and in dips. Those at the Fermi level are averaged over about 0.1 eV, so beside a steep edge they take in its tail.", "The rest of the states lies in shells that aren't named, such as most elements' outer s, or in no orbital, as between the atoms. Most metals' empty p shells aren't projected on, so their neighbours' counts and shares take in part of that weight.", "The empty d shell of Sr is projected on for the shares, and not for the counts.", "The d shell of Sr is wide enough to take in part of the neighbours' states, so its weight at the Fermi level can be too high."], "values": {"filled_shells": {"Ni 3d": {"electrons_per_atom": 8.9, "centre_eV": -2.46, "lower_mark_eV": -4.4, "upper_mark_eV": -0.8}, "P 3p": {"electrons_per_atom": 3.7, "centre_eV": -4.66, "lower_mark_eV": -8.8, "upper_mark_eV": -1.4}}, "states_at_the_fermi_level_per_eV_per_atom": 0.34, "mean_states_per_eV_per_atom_in_ranges_from_the_fermi_level": {"−1.5 to 0 eV": 0.56, "−0.3 to 0 eV": 0.39, "0 to 0.3 eV": 0.34, "0 to 1.5 eV": 0.24}, "shares_at_the_fermi_level_percent": {"Ni 3d": 44, "P 3p": 39, "Sr 4d": 6, "the rest": 11}, "states_at_the_fermi_level_per_eV_per_atom_of_its_element": {"Sr 4d": 0.14, "Ni 3d": 0.53, "P 3p": 0.23}}, "structure": {"origin_choice": 2, "cell": {"a": 5.188, "b": 9.525, "c": 18.898}, "sites": [["Sr", "8a", 0.125, 0.125, 0.125], ["Ni", "16g", 0.125, 0.125, 0.505], ["P", "32h", 0.0646, 0.3176, 0.5681]], "relaxed_in": "r²SCAN", "starting_structure": "a calculated one from the Materials Project"}, "ground_state": {"method": "r²SCAN", "program": "our DFT code", "energy_above_hull_meV_per_atom": 0, "magnetic_order": "none"}, "notes_on_the_results": {"notes": ["Within 1.5 eV of the Fermi level the density of states, per eV and atom and averaged over about 0.1 eV, is highest (0.74) at −0.70 eV. It stays above half of that from −1.93 to −0.12 eV. Within 1.5 eV of the Fermi level it is lowest (0.16) at +1.35 eV."]}, "run_times": {"this_property": ["Our DFT code, r²SCAN single point with density of states, 2 runs (14 atoms, 8×8×8 k-mesh, 15×15×15 k-mesh for the density of states): 34 to 78 s each on 16 vCPUs (AMD EPYC).", "Of these, the runs added for the analysis of the shells used 9.1 vCPU-minutes.", "Of these, the runs added for the analysis of the Fermi level used 21 vCPU-minutes."]}}